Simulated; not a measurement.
{"material": "amorphous SiO₂/largely crystalline HfO₂ with an oxide layer of 75% Dy and 25% Sr", "family": "dipole layers between amorphous silica and largely crystalline hafnia", "design": {"dopant": "Dy", "codopant": "Sr", "share": 25}, "added_cations_1e14_per_cm2": {"Dy": 5.44, "Sr": 1.81}, "method": "Learned potentials made this structure. NEP89 quenched the two films, and PET-MAD relaxed them, and then, with every mass set to 25 u, melted the middle of the stack at 5000 K, held it at 3200 K for 4.5 ps, cooled it to 1400 K in 9 ps and then to 100 K, and relaxed it. r²SCAN in our DFT code at 500 eV (PAW, Γ point, dipole correction) then relaxed it for up to 12 steps, towards 0.12 eV/Å. Atoms tagged 0 stayed where the potentials put them, and those tagged 2 moved as one body. The undoped stacks' and crystalline oxides' values were calculated beforehand in our DFT code, with the same PAW files. A threshold shift is the vacuum step of a blank, which is the same stack with a layer of HfO₂, less this stack's. The learned potential is poor for open 4f shells, so it melted Y in place of Dy, and only the DFT relaxation tells the two apart. There Dy is trivalent, with its 4f electrons held in the core, so their levels are left out of the gap.", "check_against_measurements": "This method missed its check: for six elements, differences between mean shifts were 0.32 V off, where 0.25 was allowed and predicting no change gives 0.44. That supports a large change's direction, and not its size. The other quantities are unchecked. Measured with Dy alone, in other stacks: about −0.25 V from a 1 nm cap, of which an unknown share reached the interface (Van Elshocht et al., Journal of Vacuum Science and Technology B 27, 209, 2009). Measured with Sr alone, in other stacks: the most negative of five caps of unknown dose (Kirsch et al., Applied Physics Letters, 2008), whose shifts were 0.25 to 0.6 V in size (Sivasubramani et al., VLSI Symposium 2007).", "limits": "There is no silicon channel, gate metal or fixed charge, and the layer was put at the interface by hand. The potentials have no explicit long-range electrostatics. PET-MAD's energies favour large dipoles more than r²SCAN's do, so it probably exaggerates differences between layers. The slab's free faces can set its gap. The melt's height is fixed by an assumed volume for each oxide, which the added thickness mostly repeats.", "note": "This is one small glass. Its step scatters from glass to glass by 0.6 to 1.2 V, depending on the layer, so only the mean of many is a prediction. A state's shares are as our DFT code divides it among the atoms, and another division would give other shares.", "caution": "Some of these results are doubtful; see the notes after them.", "zero_of_the_shifts": "The blank only adds HfO₂ to HfO₂, which should shift nothing, yet its vacuum step lies 0.26 ± 0.05 V from that of the stack with no layer, for an unknown cause. So the zero of these shifts is unsure by about that much, and those from the blank were mostly more negative than the measured ones.", "threshold_shift_of_all_cells_V": {"mean": -0.654, "standard_error": 0.077, "cells": 128, "mean_from_the_stack_with_no_layer": -0.39}, "r2SCAN": {"vacuum_step_hafnia_less_silica_eV": -2.208, "slab_gap_eV": 3.512, "highest_filled_state_shares": {"O": 0.95, "Si": 0.03, "Hf": 0.0, "Sr": 0.0, "Dy": 0.02}, "lowest_empty_state_shares": {"O": 0.39, "Si": 0.0, "Hf": 0.61, "Sr": 0.0, "Dy": 0.0}, "threshold_shift_V": 0.302, "largest_force_left_eV_per_angstrom": 0.096, "dopants": {"Dy": {"effective_coordination_number": 5.28, "oxygen_bond_angstrom": 2.25, "share_of_its_oxygens_on_Si": 0.5, "share_of_its_oxygens_on_Hf": 0.53}, "Sr": {"effective_coordination_number": 6.0, "oxygen_bond_angstrom": 2.542, "share_of_its_oxygens_on_Si": 0.31, "share_of_its_oxygens_on_Hf": 0.69}}, "Si_O_Si_bridges": 42, "oxygens_on_one_Si": 12, "O_O_bonds": 0}, "structure_from_the_learned_potentials": {"cell_angstrom": [10.5, 10.5, 29.0], "elements": "O O O O O Si O Si O O O O Si O Si O Si O Si O O O O Si O Si Si Si O Si O O O Si O Si Si O Si Si O O Si O O Si O Si O O O O O O O Si Si O O O O Si O O O O O O Si O O Si O Hf O O O O Hf Hf O O Hf O O Hf O O Hf O Hf O O O O O Hf O Hf O O O O O O O Hf O O O Hf Hf Hf O O Hf O Hf Hf O O O Hf Hf Hf O O O O O O Hf Hf Hf O O Hf O O O O O O Hf O O O Sr Sr Dy O O Dy Dy O O Dy O O Dy Dy O O", "tags": "0001011101010110011000000001011011100000001011011100110001011111101111011222212112112211212122221211222212212112211212122211112221121112111112121111111111111111111", "positions_angstrom": [[1.98, 3.914, 7.893], [7.871, 2.614, 8.01], [5.545, 5.747, 6.515], [6.628, 8.102, 10.659], [4.013, 0.08, 5.934], [1.159, 1.94, 12.056], [3.911, 6.215, 9.308], [0.771, 4.888, 11.632], [9.98, 6.447, 5.133], [7.737, 1.798, 12.668], [4.756, 4.007, 8.282], [6.325, 0.09, 11.233], [0.583, 4.335, 8.622], [8.79, 8.885, 9.475], [2.874, 9.092, 12.01], [0.914, 9.46, 8.872], [7.845, 2.907, 6.396], [0.346, 3.3, 11.824], [2.722, 0.596, 9.762], [8.814, 4.104, 5.874], [8.344, 1.584, 5.56], [6.611, 7.559, 8.192], [1.002, 4.284, 5.479], [5.262, 9.753, 6.551], [1.362, 9.98, 6.358], [8.335, 0.04, 6.082], [10.143, 5.045, 5.973], [6.518, 2.601, 13.415], [5.351, 8.254, 5.927], [6.089, 5.206, 12.287], [0.47, 0.876, 13.021], [2.798, 0.661, 8.186], [0.95, 5.051, 10.006], [7.781, 0.805, 11.434], [2.624, 2.371, 12.575], [9.176, 7.733, 5.771], [5.084, 4.227, 6.713], [10.095, 8.07, 7.068], [2.203, 3.553, 6.305], [0.196, 9.522, 7.423], [6.27, 3.27, 6.145], [4.989, 9.603, 8.138], [3.87, 2.549, 11.568], [9.394, 0.018, 7.338], [8.659, 1.344, 10.199], [4.432, 4.774, 9.691], [2.123, 1.965, 6.0], [6.894, 9.165, 11.879], [8.465, 9.853, 11.932], [5.738, 4.875, 10.734], [6.756, 10.362, 6.422], [8.835, 9.25, 5.154], [6.537, 8.825, 13.368], [3.814, 7.816, 11.962], [10.26, 2.956, 8.795], [2.582, 0.539, 6.587], [6.294, 7.138, 6.644], [3.94, 1.426, 10.413], [7.734, 7.048, 5.963], [5.182, 2.495, 12.497], [8.361, 3.916, 10.421], [8.518, 5.453, 10.987], [7.45, 6.103, 12.058], [8.379, 6.314, 9.637], [1.341, 1.118, 10.572], [10.331, 5.324, 7.576], [3.514, 3.875, 10.696], [2.968, 9.597, 10.397], [8.76, 2.755, 9.346], [6.906, 4.145, 13.275], [3.7, 4.014, 5.896], [7.718, 7.761, 9.39], [3.586, 2.265, 18.061], [1.68, 7.195, 22.339], [5.177, 0.512, 23.867], [10.429, 0.825, 22.041], [5.176, 3.319, 23.805], [10.299, 7.54, 17.843], [8.68, 1.945, 22.334], [5.035, 0.841, 18.33], [8.458, 9.444, 18.904], [1.677, 0.512, 23.862], [3.531, 3.432, 19.696], [5.394, 10.175, 16.701], [5.181, 8.572, 23.813], [5.181, 7.196, 22.344], [2.886, 0.336, 15.764], [0.427, 10.09, 18.653], [3.43, 9.861, 23.439], [1.686, 7.707, 20.109], [10.431, 9.863, 23.437], [2.833, 5.06, 18.877], [3.429, 0.826, 22.047], [8.68, 5.76, 23.864], [5.175, 5.758, 23.867], [6.934, 8.604, 21.862], [3.722, 8.961, 16.374], [10.429, 6.078, 22.045], [6.842, 3.167, 19.764], [5.097, 7.341, 20.186], [1.678, 5.759, 23.86], [3.429, 6.079, 22.044], [1.676, 3.319, 23.8], [6.929, 6.08, 22.052], [8.339, 0.7, 16.397], [3.423, 3.349, 21.85], [10.427, 4.608, 23.429], [5.473, 9.758, 19.551], [10.429, 8.599, 21.859], [8.343, 5.123, 16.298], [10.281, 3.269, 19.532], [3.425, 4.609, 23.431], [5.178, 1.945, 22.338], [8.69, 2.191, 20.269], [3.24, 7.664, 17.944], [6.931, 9.862, 23.443], [5.129, 1.949, 20.23], [1.678, 1.944, 22.331], [6.964, 8.337, 19.671], [1.683, 8.57, 23.808], [8.678, 3.321, 23.803], [10.424, 3.35, 21.846], [9.38, 9.654, 16.996], [1.647, 6.248, 17.841], [10.334, 8.571, 19.706], [8.223, 8.615, 15.801], [6.927, 3.353, 21.852], [6.93, 0.83, 22.053], [8.681, 8.571, 23.816], [2.335, 8.394, 14.974], [5.059, 5.799, 13.323], [6.928, 4.61, 23.436], [8.776, 6.009, 17.982], [3.598, 8.627, 19.729], [8.734, 7.259, 20.234], [8.684, 0.513, 23.864], [1.656, 10.189, 14.327], [1.618, 2.461, 20.057], [5.343, 4.429, 19.515], [8.26, 4.229, 18.808], [10.289, 2.439, 17.744], [3.438, 8.603, 21.857], [4.884, 7.539, 15.663], [8.681, 7.198, 22.344], [2.291, 5.771, 16.118], [3.25, 10.146, 18.396], [9.855, 5.68, 11.845], [4.927, 5.884, 17.641], [7.119, 6.741, 14.712], [6.85, 10.265, 15.141], [7.037, 7.009, 18.168], [1.848, 5.439, 12.634], [4.551, 8.169, 9.644], [3.11, 6.521, 14.0], [0.11, 5.127, 18.718], [1.28, 8.835, 12.311], [10.439, 9.634, 10.721], [6.602, 2.147, 18.028], [3.276, 10.259, 13.031], [1.636, 1.044, 17.54], [8.238, 2.814, 16.728], [6.555, 2.075, 14.917], [0.386, 10.379, 15.925]]}, "structure_after_r2SCAN": {"cell_angstrom": [10.5, 10.5, 29.0], "elements": "O O O O O Si O Si O O O O Si O Si O Si O Si O O O O Si O Si Si Si O Si O O O Si O Si Si O Si Si O O Si O O Si O Si O O O O O O O Si Si O O O O Si O O O O O O Si O O Si O Hf O O O O Hf Hf O O Hf O O Hf O O Hf O Hf O O O O O Hf O Hf O O O O O O O Hf O O O Hf Hf Hf O O Hf O Hf Hf O O O Hf Hf Hf O O O O O O Hf Hf Hf O O Hf O O O O O O Hf O O O Sr Sr Dy O O Dy Dy O O Dy O O Dy Dy O O", "tags": "0001011101010110011000000001011011100000001011011100110001011111101111011222212112112211212122221211222212212112211212122211112221121112111112121111111111111111111", "positions_angstrom": [[1.98, 3.914, 7.893], [7.871, 2.614, 8.01], [5.545, 5.747, 6.515], [6.566, 8.091, 10.606], [4.013, 0.08, 5.934], [1.061, 1.905, 11.963], [3.806, 6.199, 9.24], [0.664, 4.832, 11.609], [9.98, 6.447, 5.133], [7.594, 1.684, 12.73], [4.756, 4.007, 8.282], [6.274, 0.095, 11.134], [0.583, 4.335, 8.622], [8.721, 8.965, 9.446], [2.791, 9.011, 11.951], [0.914, 9.46, 8.872], [7.845, 2.907, 6.396], [0.223, 3.246, 11.743], [2.705, 0.568, 9.748], [8.814, 4.104, 5.874], [8.344, 1.584, 5.56], [6.611, 7.559, 8.192], [1.002, 4.284, 5.479], [5.262, 9.753, 6.551], [1.362, 9.98, 6.358], [8.335, 0.04, 6.082], [10.143, 5.045, 5.973], [6.403, 2.62, 13.362], [5.351, 8.254, 5.927], [6.028, 5.176, 12.199], [0.307, 0.803, 12.839], [2.798, 0.661, 8.186], [0.892, 5.068, 10.006], [7.724, 0.786, 11.423], [2.514, 2.315, 12.526], [9.176, 7.733, 5.771], [5.084, 4.227, 6.713], [10.095, 8.07, 7.068], [2.203, 3.553, 6.305], [0.196, 9.522, 7.423], [6.27, 3.27, 6.145], [4.989, 9.603, 8.138], [3.764, 2.555, 11.53], [9.394, 0.018, 7.338], [8.652, 1.38, 10.25], [4.345, 4.772, 9.65], [2.123, 1.965, 6.0], [6.794, 9.163, 11.81], [8.368, 9.818, 11.938], [5.669, 4.873, 10.653], [6.756, 10.362, 6.422], [8.835, 9.25, 5.154], [6.302, 8.813, 13.252], [3.693, 7.713, 11.907], [10.26, 2.956, 8.795], [2.582, 0.539, 6.587], [6.294, 7.138, 6.644], [3.9, 1.418, 10.407], [7.734, 7.048, 5.963], [5.069, 2.525, 12.464], [8.303, 3.951, 10.374], [8.463, 5.474, 10.97], [7.353, 6.129, 11.996], [8.413, 6.378, 9.644], [1.307, 1.108, 10.494], [10.331, 5.324, 7.576], [3.423, 3.877, 10.659], [2.974, 9.576, 10.379], [8.752, 2.774, 9.344], [6.912, 4.11, 13.119], [3.7, 4.014, 5.896], [7.703, 7.794, 9.376], [3.266, 2.096, 17.822], [1.318, 6.938, 22.09], [4.816, 0.255, 23.618], [10.068, 0.569, 21.792], [4.815, 3.062, 23.556], [9.977, 7.346, 17.626], [8.319, 1.688, 22.085], [4.704, 0.667, 18.101], [8.127, 9.239, 18.702], [1.316, 0.256, 23.613], [3.185, 3.225, 19.466], [5.101, 10.035, 16.463], [4.82, 8.316, 23.564], [4.819, 6.939, 22.095], [2.593, 0.204, 15.619], [0.111, 9.907, 18.47], [3.069, 9.604, 23.19], [1.339, 7.475, 19.866], [10.07, 9.606, 23.188], [2.484, 4.871, 18.713], [3.068, 0.57, 21.798], [8.318, 5.503, 23.615], [4.813, 5.502, 23.618], [6.572, 8.347, 21.613], [3.425, 8.815, 16.207], [10.068, 5.822, 21.796], [6.502, 2.945, 19.523], [4.751, 7.123, 19.95], [1.316, 5.502, 23.611], [3.068, 5.822, 21.795], [1.314, 3.063, 23.551], [6.567, 5.823, 21.803], [8.082, 0.627, 16.225], [3.061, 3.092, 21.601], [10.065, 4.352, 23.18], [5.142, 9.536, 19.286], [10.068, 8.343, 21.61], [8.104, 5.018, 16.126], [9.939, 3.061, 19.317], [3.064, 4.352, 23.182], [4.817, 1.688, 22.089], [8.34, 1.959, 20.022], [2.929, 7.474, 17.742], [6.569, 9.605, 23.194], [4.784, 1.713, 19.99], [1.317, 1.687, 22.082], [6.61, 8.119, 19.419], [1.321, 8.314, 23.559], [8.316, 3.064, 23.554], [10.063, 3.093, 21.597], [9.065, 9.569, 16.813], [1.326, 6.063, 17.658], [9.993, 8.369, 19.472], [7.894, 8.6, 15.608], [6.566, 3.096, 21.603], [6.568, 0.573, 21.804], [8.32, 8.315, 23.567], [2.045, 8.24, 14.835], [4.955, 5.666, 13.242], [6.566, 4.353, 23.187], [8.462, 5.842, 17.842], [3.267, 8.423, 19.504], [8.379, 7.013, 19.974], [8.323, 0.256, 23.615], [1.398, 10.041, 14.173], [1.275, 2.212, 19.807], [4.998, 4.199, 19.289], [7.924, 4.024, 18.59], [9.987, 2.272, 17.528], [3.076, 8.346, 21.608], [4.566, 7.368, 15.504], [8.319, 6.942, 22.096], [2.075, 5.581, 15.984], [2.93, 9.964, 18.187], [9.774, 5.644, 11.871], [4.557, 5.643, 17.402], [6.874, 6.71, 14.64], [6.572, 10.282, 14.95], [6.678, 6.82, 17.906], [1.758, 5.292, 12.622], [4.506, 8.125, 9.593], [2.998, 6.412, 13.917], [-0.221, 4.929, 18.536], [1.178, 8.786, 12.195], [10.36, 9.71, 10.678], [6.273, 1.954, 17.793], [3.151, 10.142, 13.026], [1.321, 0.89, 17.361], [7.945, 2.741, 16.54], [6.334, 2.158, 14.881], [0.099, 10.221, 15.73]]}, "notes_on_the_results": {"known_limit": "Where our DFT code holds a lanthanide's 4f shell in the core, it uses pslibrary's PAW files with an added f projector. That projector was set by agreement with VASP, so a repeat in VASP isn't wholly independent. "}, "run_times": ["melt and quench of 2 cells with the learned potential PET-MAD, 64 runs (163 atoms): 3,008 to 5,317 s each on 4 vCPUs (AMD EPYC, Intel Xeon).", "r²SCAN relaxation in our DFT code, 128 runs (163 atoms): 132 to 800 s each on 16 vCPUs (AMD EPYC, Intel Xeon).", "HSE06 single point in our DFT code, 4 runs (163 atoms): 485 to 1,202 s each on 16 vCPUs (AMD EPYC, Intel Xeon)."]}